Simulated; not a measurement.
{"formula": "TmNi4Au", "space_group": "F-43m", "property": "magnetic ground state among collinear orders", "method": {"name": "r²SCAN", "program": "our DFT code", "known_error": "On metals of V to Ni other than oxides and halides in our tests, it told rightly whether a magnet has a net moment or is an antiferromagnet in 82 of 96, made strong magnets' net moments 14% too large on average, and gave moments to 13 of 22 that have no magnetic order. Its competing phases and elements may have used one too. Put on one zero, their energies agreed within 0.13 meV per atom in nine of ten, but about one magnetic run in fifty ended in another state."}, "notes": ["The moments are spins alone, and a site's is that within a sphere whose radius is about 0.4 of its atom's shortest bond.", "The values with spin–orbit coupling rest on a further run, with no atom moved and the spins started along c. All the others leave it out. That run, and the one without it on the same k-points, are VASP's in r²SCAN, since our DFT code can't add it with our PAW files that hold 4f electrons in the core. VASP's hold them there too.", "Moments that are too large can reverse the polarisation's sign, as they do in iron.", "Tm is calculated as trivalent, with its 4f electrons held in the core, so their moment and levels are left out. Its PAW file is pslibrary's, regenerated with an added f projector that was set by agreement with VASP.", "In our tests r²SCAN made most magnetic metals' net moments too large, a few by over half. A weak moment can be several times too large, and even a large one may not be real.", "The ground state's values with spin–orbit coupling are our DFT code's without it, plus the changes that VASP finds in r²SCAN, since our DFT code can't add it with our PAW files that hold 4f electrons in the core."], "caution": "Some of these results are doubtful; see the notes after them.", "structure": {"cell": {"a": 6.867}, "sites": [["Tm", "4a", 0, 0, 0], ["Ni", "16e", 0.6242, 0.6242, 0.6242], ["Au", "4c", 0.25, 0.25, 0.25]], "relaxed_in": "r²SCAN", "starting_structure": "a calculated one from the Materials Project"}, "values": {"magnetic_order_without_4f_moments": "ferromagnetic", "kind_of_order_is_decided_in_this_method": true, "net_moment_without_4f_moments_μB_per_formula_unit": 1.32, "magnetisation_without_4f_moments_T": 0.19, "site_moments_without_4f_moments_μB": {"Tm": -0.06, "Ni": 0.4}, "spin_polarisation_at_fermi_level_percent_without_4f_moments": -67, "with_spin_orbit": {"sizes_of_spin_moments_without_4f_moments_μB": {"Ni": 0.33}, "net_spin_moment_without_4f_moments_μB_per_formula_unit": 1.07}, "without_it_on_the_same_k_points": {"sizes_of_spin_moments_without_4f_moments_μB": {"Ni": 0.31}, "net_spin_moment_without_4f_moments_μB_per_formula_unit": 1.01}, "list_of_orders": [{"order": "parallel spins", "energy_meV_per_magnetic_atom": 0}, {"order": "no moments", "energy_meV_per_magnetic_atom": 1.6}]}, "ground_state": {"method": "r²SCAN", "program": "our DFT code", "energy_above_hull_meV_per_atom": 7}, "notes_on_the_results": {"notes": ["By their coarse meshes of k-points, the list's energies can be several meV off.", "The polarisation is averaged over about 0.1 eV, and is negative since it favours the minority spin.", "DFT often gives a metal weak moments, outside its 4f shells, that the real one lacks, so this one's may not be real.", "This is the lowest state found from nine collinear starts. The list's distances and energies, per Ni, are from rougher runs with fewer k-points, on the structure relaxed from parallel spins. With the two compared states relaxed and with the full k-points, the best other state lies 6.0 meV per Ni higher."]}}